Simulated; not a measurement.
{"molecule": "ReMe4", "what": "How tetramethylrhenium ionises, takes up an electron and breaks into ions, in the gas", "formula": "C4H12Re", "ligands": {"Me": "methyl"}, "about": "Each species is calculated as one molecule in vacuum, in its lowest form found. Molecules are chosen to fill series, and some have never been made.", "series": ["The ions of MMe4, in the gas", "The ions of ReX4, in the gas", "The ions of ReMeₙ, in the gas", "Ions by the loss of Me from MMe4, in the gas", "Ions by the loss of X from ReX4, in the gas", "Ions by the loss of Me from ReMeₙ, in the gas"], "method": {"program": "PySCF 2.15.1, with density fitting. Our own code converges most of its orbitals, by direct minimisation, moves the atoms, and does some of its sums in a faster order.", "structures": "Relaxed in ωB97X-D3(BJ) and def2-TZVP (def2-SVP on C and H past 12 atoms), with core potentials beyond Kr, and with diffuse s and p functions for an anion. Differences of its forces gave the harmonic vibrations. Hirshfeld's charges and spins rest on spherical, spin-restricted Hartree–Fock atoms in their ground configurations, with fractional fillings.", "search": "A neutral's shapes, conformers and spins were searched with the learned potential OrbMol-v2, and then with DFT. Each ion was relaxed in its likely spins, first in def2-SVP, from the neutral's structure, from forms that the potential proposed and, with up to 8 atoms, from stretched and bent ones. It's the lowest form that any start reached, even if its bonds changed. Other isomers weren't searched for, and may lie lower.", "energies": "Differences of single points on those structures, with all electrons and scalar relativity (X2C), in x2c-TZVPPall with diffuse s, p and d functions (on H, x2c-TZVPall with a diffuse s). Each electronic state is the lowest found in ωB97X-D3(BJ), and the other methods start from it. Open shells are unrestricted, and so is a singlet where that was found to lower it. The main method is ωB97M-V, whose VV10 term is added after convergence, and B2GP-PLYP is a double hybrid. Each species has the spin that is lowest in ωB97M-V, unless all three other functionals put another lower. PBE0, and r²SCAN more so, tend to spread a hole or an extra electron too widely, which makes such ions too stable. An anion counts only if it holds its electron, in ωB97M-V and at its own structure, since the energy of one that doesn't depends on the basis.", "CCSD(T)": "On BHandHLYP's determinant of the same state, in x2c-QZVPPall with diffuse s to f functions (on H, x2c-TZVPPall with diffuse s and p). The empty orbitals are cut to the natural ones with fillings over about 10⁻⁴, and MP2 adds the rest. The valence is correlated, with the outer core of groups 1 to 12 and the filled d shell of groups 13 and 14. It isn't extrapolated to a complete basis.", "shared_terms": "Every method's value includes the same spin–orbit shift, from two-component X2C with Boettger's screening, in a split-valence basis, with 30% exact and 70% non-collinear Slater exchange, whose spin part is scaled where a transition metal's spin would otherwise change. In tests that scaling itself lowered a state by up to 0.14 eV (2% of an ionisation energy), and which states had it isn't recorded. The shift can also miss much of a degenerate level's lowering, which matters most in small radicals of heavy metals. Adiabatic values and thresholds are for 0 K, with the same unscaled zero-point energies. Vertical ones have none. An affinity is positive where the anion lies below the neutral.", "neutrals_whose_search_was_refined_in_PBE0-D3(BJ)_in_dft": ["CH3"]}, "checks_against_measurements": ["On 24 measured vertical ionisation energies of transition metals' compounds (d⁰ and d¹⁰ halides and oxides, metallocenes and two carbonyls), ωB97M-V is off by a mean of 0.22 eV (2.3%), which passes the limit of 5% that was set beforehand, as do its trends. Its mean signed error is -0.7%, and its largest is 0.64 eV. Its differences between related molecules are 32% off, and 27 of the 30 that are clearly not zero have the right sign. The other methods' mean errors are PBE0-D3(BJ) 3.5% on 24, r²SCAN-D4 4.2% on 24, B2GP-PLYP-D3(BJ) 4.2% on 24, CCSD(T) 1.6% on 16.", "On 23 measured adiabatic ionisation energies of transition metals' compounds (small oxides, carbonyls, Cp compounds and three monofluorides), ωB97M-V is off by a mean of 0.22 eV (2.9%), which passes the limit of 5% that was set beforehand, as do its trends. It had no case like this one, so this counts as unchecked.", "On 36 measured adiabatic electron affinities of transition metals' compounds (mostly oxides and carbonyls, with only two halides), ωB97M-V is off by a mean of 0.20 eV (9.8%), which passes the limit of 12% that was set beforehand, as do its trends. It had no case like this one, so this counts as unchecked.", "On 14 measured vertical detachment energies (two thirds of them of metal halides' closed-shell anions), ωB97M-V is off by a mean of 0.13 eV (2.7%), but that is too few to judge. It gave no value for 1 more. Its mean signed error is -2.0%, and its largest is 0.22 eV. Its differences between related molecules are 17% off, and 5 of the 5 that are clearly not zero have the right sign. The other methods' mean errors are PBE0-D3(BJ) 11.1% on 14, r²SCAN-D4 15.0% on 14, B2GP-PLYP-D3(BJ) 5.4% on 14, CCSD(T) 1.2% on 14.", "On 16 measured thresholds of dissociative ionisation (of halomethanes, three hydrides and three carbonyls), ωB97M-V is off by a mean of 0.25 eV (2.1%), which passes the limit of 3% that was set beforehand, as do its trends. It had no case like this one, so this counts as unchecked.", "Vertical affinities and the other thresholds have no check of their own."], "check_of_the_search": "120 of these molecules, of up to 25 atoms, were drawn at random and calculated again from other starts, with twice the search. Of 63 main-group ones, 59 kept their ionisation energies and adiabatic affinity within 0.05 eV (about 0.5% of an ionisation energy), and in 1 a value changed by over 0.2 eV or only one search found the ion. Of 57 with a transition metal, 54 kept their ionisation energies and adiabatic affinity within 0.05 eV (about 0.5% of an ionisation energy), and in none a value changed by over 0.2 eV or only one search found the ion.", "check_in_a_second_code": "Psi4 1.11 repeated ωB97M-V's single points for 56 small molecules drawn at random, from its own first guess and with no search for the electronic state. Of 99 adiabatic ionisation energies and affinities, 88 agree within 0.02 eV (about 0.2% of an ionisation energy, or 1% of an affinity), and 9 differ by over 0.1 eV. In 8 of those Psi4's total energies are the higher, as they would be if it stopped in a higher state. The median difference is 0.3 meV. ", "ionisation": {"vertical_ionisation_energy": {"eV": {"ωB97M-V": 6.33, "PBE0-D3(BJ)": 6.16, "r²SCAN-D4": 5.98, "B2GP-PLYP-D3(BJ)": 6.24, "CCSD(T)": 6.31}, "agreement": "They agree on its sign, and span 0.35 eV (6% of ωB97M-V's).", "of_which_eV": {"spin–orbit": 0.07}}, "adiabatic_ionisation_energy": {"eV": {"ωB97M-V": 6.22, "PBE0-D3(BJ)": 6.03, "r²SCAN-D4": 5.87, "B2GP-PLYP-D3(BJ)": 6.12, "CCSD(T)": 6.22}, "agreement": "They agree on its sign, and span 0.35 eV (6% of ωB97M-V's).", "of_which_eV": {"zero-point": 0.01, "spin–orbit": 0.06}}, "the_ion's_relaxation_from_the_neutral's_structure_in_ωB97M-V_eV": -0.12, "the_orbital_that_is_emptied_in_ωB97M-V": {"percent_on": {"Re 5d": 88, "H 1s": 11}, "rms_radius_Å": 1.4, "without_that_electron_it_is_a": "triplet"}}, "attachment": {"vertical_electron_affinity": {"eV": {"ωB97M-V": 0.45, "PBE0-D3(BJ)": 0.38, "r²SCAN-D4": 0.33, "B2GP-PLYP-D3(BJ)": 0.45, "CCSD(T)": 0.54}, "agreement": "They agree on its sign, and span 0.21 eV (47% of ωB97M-V's).", "of_which_eV": {"spin–orbit": 0.06}}, "adiabatic_electron_affinity": {"eV": {"ωB97M-V": 0.72, "PBE0-D3(BJ)": 0.58, "r²SCAN-D4": 0.58, "B2GP-PLYP-D3(BJ)": 0.71, "CCSD(T)": 0.88}, "agreement": "They agree on its sign, and span 0.30 eV (42% of ωB97M-V's).", "of_which_eV": {"zero-point": 0.07, "spin–orbit": 0.06}}, "anion's_vertical_detachment_energy": {"eV": {"ωB97M-V": 0.89, "PBE0-D3(BJ)": 0.8, "r²SCAN-D4": 0.73, "B2GP-PLYP-D3(BJ)": 0.88, "CCSD(T)": 0.98}, "agreement": "They agree on its sign, and span 0.25 eV (28% of ωB97M-V's).", "of_which_eV": {"spin–orbit": 0.04}}, "the_ion's_relaxation_from_the_neutral's_structure_in_ωB97M-V_eV": -0.2, "the_extra_electron's_orbital_in_the_relaxed_anion_in_ωB97M-V": {"percent_on": {"Re 5d": 86, "H 1s": 12}, "rms_radius_Å": 1.6, "without_that_electron_it_is_a": "doublet"}}, "breaking": {"a_threshold_is": "The least energy that an electron has to bring, for two parts at rest in their lowest forms. An ion can appear later than that, since no barrier or rate of breaking is calculated, and attachment happens only at the molecule's resonances, which aren't calculated either. A negative threshold means that the step gives out energy. To break a bond into neutrals or an ion pair, an electron usually has to excite the molecule first, which can take several eV more than the energy given. Only the breaks that are listed were calculated, and another, such as one within a ligand or the loss of H2 or HX, may need less.", "breaks": [{"parts": [{"species": "ReMe3", "name": "trimethylrhenium", "spins": {"ReMe3": "triplet", "ReMe3⁺": "quartet", "ReMe3⁻": "quartet"}, "in_ωB97M-V_eV": {"adiabatic ionisation energy": 6.54, "adiabatic electron affinity": 0.6}}, {"species": "CH3", "name": "methyl radical", "spins": {"CH3": "doublet", "CH3⁺": "singlet", "CH3⁻": "singlet"}, "in_ωB97M-V_eV": {"adiabatic ionisation energy": 9.74, "adiabatic electron affinity": 0.05}}], "thresholds": [{"bond dissociation energy at 0 K": "ReMe4 → ReMe3 + CH3", "eV": {"ωB97M-V": 2.71, "PBE0-D3(BJ)": 2.74, "r²SCAN-D4": 2.57, "B2GP-PLYP-D3(BJ)": 2.71, "CCSD(T)": 2.65}, "agreement": "They agree on its sign, and span 0.17 eV (6% of ωB97M-V's).", "of_which_eV": {"zero-point": -0.2, "spin–orbit": -0.06}}, {"dissociative ionisation": "e⁻ + ReMe4 → ReMe3⁺ + CH3 + 2 e⁻", "eV": {"ωB97M-V": 9.25, "PBE0-D3(BJ)": 9.08, "r²SCAN-D4": 8.91, "B2GP-PLYP-D3(BJ)": 9.21, "CCSD(T)": 9.2}, "agreement": "They agree on its sign, and span 0.34 eV (4% of ωB97M-V's).", "of_which_eV": {"zero-point": -0.16, "spin–orbit": 0.04}, "dissociation_energy_of_ReMe4⁺_into_these_in_ωB97M-V_eV": 3.04}, {"dissociative ionisation": "e⁻ + ReMe4 → ReMe3 + CH3⁺ + 2 e⁻", "eV": {"ωB97M-V": 12.45, "PBE0-D3(BJ)": 12.73, "r²SCAN-D4": 12.72, "B2GP-PLYP-D3(BJ)": 12.49, "CCSD(T)": 12.46}, "agreement": "They agree on its sign, and span 0.28 eV (2% of ωB97M-V's).", "of_which_eV": {"zero-point": -0.15, "spin–orbit": -0.06}, "dissociation_energy_of_ReMe4⁺_into_these_in_ωB97M-V_eV": 6.23}, {"dissociative attachment": "e⁻ + ReMe4 → ReMe3⁻ + CH3", "eV": {"ωB97M-V": 2.11, "PBE0-D3(BJ)": 2.29, "r²SCAN-D4": 2.26, "B2GP-PLYP-D3(BJ)": 2.2, "CCSD(T)": 1.93}, "agreement": "They agree on its sign, and span 0.36 eV (17% of ωB97M-V's).", "of_which_eV": {"zero-point": -0.24, "spin–orbit": 0.05}, "dissociation_energy_of_ReMe4⁻_into_these_in_ωB97M-V_eV": 2.84}, {"dissociative attachment": "e⁻ + ReMe4 → ReMe3 + CH3⁻", "eV": {"ωB97M-V": 2.66, "PBE0-D3(BJ)": 2.81, "r²SCAN-D4": 2.7, "B2GP-PLYP-D3(BJ)": 2.76, "CCSD(T)": 2.6}, "agreement": "They agree on its sign, and span 0.21 eV (8% of ωB97M-V's).", "of_which_eV": {"zero-point": -0.23, "spin–orbit": -0.06}, "dissociation_energy_of_ReMe4⁻_into_these_in_ωB97M-V_eV": 3.39}, {"ion pair": "e⁻ + ReMe4 → ReMe3⁺ + CH3⁻ + e⁻", "eV": {"ωB97M-V": 9.2, "PBE0-D3(BJ)": 9.15, "r²SCAN-D4": 9.04, "B2GP-PLYP-D3(BJ)": 9.26, "CCSD(T)": 9.14}, "agreement": "They agree on its sign, and span 0.22 eV (2% of ωB97M-V's).", "of_which_eV": {"zero-point": -0.19, "spin–orbit": 0.04}}]}], "notes": ["In ωB97M-V the lowest dissociative ionisation here is e⁻ + ReMe4 → ReMe3⁺ + CH3 + 2 e⁻, at 9.25 eV. It's the lowest in the other methods too.", "In ωB97M-V the lowest dissociative attachment here is e⁻ + ReMe4 → ReMe3⁻ + CH3, at 2.11 eV. It's the lowest in the other methods too."]}, "structures": [{"species": "ReMe4", "spin": "doublet", "⟨S²⟩_in_ωB97M-V": 0.75, "spins_relaxed": ["doublet", "quartet"], "starts_relaxed": {"by the learned potential": 34, "by DFT": 4}, "in_ωB97X-D3(BJ)": {"parts": [{"part": "Re", "count": 1, "Hirshfeld_charge_e": 0.46, "Hirshfeld_spin": 0.85}, {"part": "Me", "count": 4, "distances_Å": {"Re–C": 2.051}, "Hirshfeld_charge_e": -0.11, "Hirshfeld_spin": 0.04}], "angles_degrees": {"C–Re–C": [108, 110]}, "zero_point_energy_eV": 3.843, "atoms_Å": "Re 0.000 0.000 0.000; C -1.690 0.374 -1.100; H -2.509 -0.228 -0.658; H -1.588 0.075 -2.161; H -1.998 1.437 -1.067; C 1.533 1.111 -0.790; H 1.757 0.844 -1.841; H 2.438 0.898 -0.188; H 1.343 2.201 -0.741; C 0.467 -1.996 -0.071; H -0.350 -2.642 0.303; H 0.641 -2.254 -1.134; H 1.389 -2.241 0.491; C -0.313 0.511 1.961; H 0.585 0.368 2.593; H -0.572 1.588 1.982; H -1.152 -0.047 2.421"}}, {"species": "ReMe4⁺", "spin": "triplet", "⟨S²⟩_in_ωB97M-V": 2.02, "spins_relaxed": ["singlet", "triplet"], "electronic_energies_of_other_low_spins_over_this_one_eV": {"singlet": {"ωB97M-V": 0.4, "PBE0-D3(BJ)": 0.43, "r²SCAN-D4": 0.48, "B2GP-PLYP-D3(BJ)": 0.42, "note": "This is a mixture of spins (⟨S²⟩ is 1.00 in ωB97M-V), so the pure singlet's gap may differ much. It's probably about twice as large."}}, "starts_relaxed": {"by the learned potential": 36, "by DFT": 4}, "in_ωB97X-D3(BJ)": {"parts": [{"part": "Re", "count": 1, "Hirshfeld_charge_e": 0.69, "Hirshfeld_spin": 1.69}, {"part": "Me", "count": 4, "distances_Å": {"Re–C": 2.018}, "Hirshfeld_charge_e": 0.08, "Hirshfeld_spin": 0.08}], "angles_degrees": {"C–Re–C": [109, 110]}, "zero_point_energy_eV": 3.857, "atoms_Å": "Re 0.000 0.000 0.000; C -1.671 0.314 -1.086; H -2.503 -0.285 -0.672; H -1.494 0.015 -2.136; H -1.939 1.386 -1.052; C 1.512 1.100 -0.759; H 1.695 0.802 -1.808; H 2.429 0.934 -0.166; H 1.244 2.172 -0.726; C 0.488 -1.957 -0.071; H -0.339 -2.562 0.343; H 0.670 -2.256 -1.120; H 1.404 -2.132 0.523; C -0.330 0.543 1.915; H 0.583 0.372 2.515; H -0.600 1.614 1.957; H -1.159 -0.059 2.332"}}, {"species": "ReMe4⁻", "spin": "singlet", "spins_relaxed": ["singlet", "triplet", "quintet"], "electronic_energies_of_other_low_spins_over_this_one_eV": {"triplet": {"ωB97M-V": 0.28, "PBE0-D3(BJ)": 0.35, "r²SCAN-D4": 0.34, "B2GP-PLYP-D3(BJ)": 0.38}}, "starts_relaxed": {"by the learned potential": 54, "by DFT": 7}, "in_ωB97X-D3(BJ)": {"parts": [{"part": "Re", "count": 1, "Hirshfeld_charge_e": 0.19}, {"part": "Me", "count": 4, "distances_Å": {"Re–C": 2.084}, "Hirshfeld_charge_e": -0.3}], "angles_degrees": {"C–Re–C": [100, 131]}, "zero_point_energy_eV": 3.769, "atoms_Å": "Re 0.000 0.000 0.000; C -1.529 0.208 -1.401; H -2.434 -0.421 -1.260; H -1.020 -0.164 -2.328; H -1.877 1.241 -1.622; C 1.322 1.459 -0.684; H 1.549 1.467 -1.772; H 2.289 1.563 -0.146; H 0.735 2.391 -0.473; C 0.163 -2.077 0.045; H -0.824 -2.360 0.497; H 0.226 -2.600 -0.933; H 0.949 -2.510 0.701; C 0.045 0.408 2.043; H 1.094 0.103 2.297; H -0.059 1.471 2.350; H -0.626 -0.190 2.696"}}], "run_times": ["search over shapes, conformers and spins, with the learned potential OrbMol-v2, 2 runs (13 to 17 atoms): 51 to 57 s each on 4 vCPUs (AMD EPYC).", "ωB97X-D3(BJ) relaxations of a neutral species, with its vibrations, and its single points in four functionals and with spin–orbit coupling, and its ions at that structure, its Hartree–Fock orbitals and its dipole in small fields, in PySCF, 2 runs (13 to 17 atoms): 939 to 994 s each on 8 vCPUs (AMD EPYC).", "CCSD(T) in a quadruple-zeta basis, in PySCF, 12 runs (13 to 17 atoms): 602 to 4,266 s each on 16 vCPUs (AMD EPYC, Intel Xeon).", "search over the ions' shapes, conformers and spins, with the learned potential OrbMol-v2, 3 runs (4 to 17 atoms): 24 to 100 s each on 4 vCPUs (AMD EPYC).", "ωB97X-D3(BJ) relaxations of a cation, with its vibrations, and its single points in four functionals and with spin–orbit coupling, in PySCF, 2 runs (13 to 17 atoms): 235 to 583 s each on 8 vCPUs (AMD EPYC).", "ωB97X-D3(BJ) relaxations of an anion, with its vibrations, and its single points in four functionals and with spin–orbit coupling, in PySCF, 2 runs (13 to 17 atoms): 734 to 1,337 s each on 8 vCPUs (AMD EPYC).", "ωB97X-D3(BJ) relaxations of a neutral species, with its vibrations, and its single points in four functionals and with spin–orbit coupling, and its ions at that structure, its Hartree–Fock orbitals and its dipole in small fields, in PySCF (4 atoms): 35 s on 4 vCPUs (AMD EPYC).", "CCSD(T) in a quadruple-zeta basis, in PySCF, 3 runs (4 atoms): 9 to 14 s each on 4 vCPUs (AMD EPYC).", "ωB97X-D3(BJ) relaxations of a cation, with its vibrations, and its single points in four functionals and with spin–orbit coupling, in PySCF (4 atoms): 17 s on 4 vCPUs (AMD EPYC).", "ωB97X-D3(BJ) relaxations of an anion, with its vibrations, and its single points in four functionals and with spin–orbit coupling, in PySCF (4 atoms): 29 s on 4 vCPUs (AMD EPYC)."]}